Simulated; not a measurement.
{"formula": "Y4InTe2", "space_group": "Cmcm", "property": "electric field gradients and quadrupole couplings", "method": {"name": "r²SCAN+rVV10", "program": "dft", "known_error": "In our tests on 74 crystals, 83 quadrupole couplings of various elements lay typically 10% from the measured ones, and within 25% four times in five, though small ones can be far off."}, "notes": ["The gradients are for atoms at rest. Vzz is the tensor's principal value of largest size. A coupling is the size of eQVzz/h, for the isotope's tabulated quadrupole moment Q (Stone, IAEA, INDC(NDS)-0833, 2021). A site's number counts its element's sites in the structure's order.", "Spin–orbit coupling is left out, which can move the gradients at and beside In and Te. In our tests it moved some heavy elements' by next to nothing, and Bi's in Bi₂Se₃ by over half."], "caution": "Some of these results are doubtful; see the notes after them.", "values": {"sites": {"Y1": {"Vzz_1e21_V_per_m2": 3.16, "asymmetry": 0.18}, "Y2": {"Vzz_1e21_V_per_m2": -1.55, "asymmetry": 0.97}, "Y3": {"Vzz_1e21_V_per_m2": -3.32, "asymmetry": 0.05}, "In": {"Vzz_1e21_V_per_m2": -4.36, "asymmetry": 0.78, "Vzz_axis": "along b", "isotope": "115In", "quadrupole_coupling_size_MHz": 81.3, "highest_NQR_line_MHz": 12.9}, "Te": {"Vzz_1e21_V_per_m2": -2.99, "asymmetry": 0.23}}}, "structure": {"cell": {"a": 4.208, "b": 13.95, "c": 14.482}, "sites": [["Y", "4a", 0, 0, 0], ["Y", "4c", 0, 0.439, 0.25], ["Y", "8f", 0, 0.2793, 0.6321], ["In", "4c", 0, 0.101, 0.25], ["Te", "8f", 0, 0.359, 0.0595]], "relaxed_in": "r²SCAN+rVV10", "starting_structure": "a calculated one from the Alexandria database"}, "ground_state": {"method": "r²SCAN+rVV10", "program": "dft", "energy_above_hull_meV_per_atom": 109, "magnetic_order": "none"}, "notes_on_the_results": {"notes": ["By Löwdin's projections, In's p orbital along the axis of Vzz holds 0.99 electrons, and the two across it 0.92 each on average. These counts move charge from anions to cations, so they compare only between sites with like neighbours, and to about 0.03 electron. In our tests an imbalance of under 0.2 electron followed the gradient poorly.", "At Y1, Y2, Y3 and Te, a coarser mesh of k-points may change the gradient by up to a quarter, or by 0.04 × 10²¹ V/m² where it is small.", "Where the asymmetry is near 1, Vzz's sign and axis say little."]}, "run_times": {"this_property": ["r²SCAN+rVV10 single point with electric field gradients, 2 runs (14 atoms): 24 s (240 k-points) and 44 s (450 k-points) on 16 vCPUs (Intel Xeon).", "r²SCAN+rVV10 single point (14 atoms, 240 k-points): 11 s on 16 vCPUs (AMD EPYC).", "Together these used 21 vCPU-minutes."]}}